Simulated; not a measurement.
{"formula": "InCr2V2Te8", "space_group": "Imm2", "property": "magnetic ground state among collinear orders", "method": {"name": "r²SCAN+rVV10", "program": "dft", "known_error": "On metals of V to Ni other than oxides and halides in our tests, it told rightly whether a magnet has a net moment or is an antiferromagnet in 82 of 96, made strong magnets' net moments 14% too large on average, and gave moments to 13 of 22 that have no magnetic order. Its competing phases and elements may have used any of our builds. Put on one zero, their energies agreed within 0.13 meV per atom in nine of ten, but about one magnetic run in fifty ended in another state."}, "notes": ["The moments are spins alone, and a site's is that within a sphere whose radius is about 0.4 of its atom's shortest bond.", "A label such as Te1 counts that element's sites, in the structure's order.", "The values with spin–orbit coupling rest on a further run, with no atom moved and the spins started along c. All the others leave it out.", "The polarisation is averaged over about 0.1 eV.", "Moments that are too large can reverse the polarisation's sign, as they do in iron.", "In our tests, without rVV10, r²SCAN made most magnetic metals' net moments too large, a few by over half. A weak moment can be several times too large, and even a large one may not be real."], "caution": "Some of these results are doubtful; see the notes after them.", "values": {"magnetic_order": "ferromagnetic", "kind_of_order_is_decided_in_this_method": true, "net_moment_μB_per_formula_unit": 9.02, "magnetisation_T": 0.29, "site_moments_μB": {"Cr": 3.11, "V": 1.95, "Te1": -0.2, "Te2": -0.14, "Te3": -0.2, "Te4": -0.15}, "spin_polarisation_at_fermi_level_percent": 68, "with_spin_orbit": {"sizes_of_spin_moments_μB": {"Cr": 3.12, "V": 1.98, "Te": 0.17}, "net_spin_moment_μB_per_formula_unit": 9.21}, "without_it_on_the_same_k_points": {"sizes_of_spin_moments_μB": {"Cr": 3.11, "V": 1.96, "Te": 0.17}, "net_spin_moment_μB_per_formula_unit": 9.05}, "list_of_orders": [{"order": "parallel spins", "energy_meV_per_magnetic_atom": 0}, {"order": "spins opposed in none of the V–V pairs at 3.42 Å, none of the Cr–V pairs at 3.63 Å, none of the Cr–Cr pairs at 4.29 Å and half of the Cr–V pairs at 4.37 Å", "energy_meV_per_magnetic_atom": 14.6}, {"order": "spins opposed in none of the V–V pairs at 3.42 Å, none of the Cr–V pairs at 3.63 Å, all of the Cr–Cr pairs at 4.29 Å and half of the Cr–V pairs at 4.37 Å", "energy_meV_per_magnetic_atom": 19.4}, {"order": "Cr opposed to V (spins opposed in none of the V–V pairs at 3.42 Å, all of the Cr–V pairs at 3.63 Å, none of the Cr–Cr pairs at 4.29 Å and all of the Cr–V pairs at 4.37 Å)", "energy_meV_per_magnetic_atom": 99}, {"order": "spins opposed in all of the V–V pairs at 3.42 Å, half of the Cr–V pairs at 3.63 Å, none of the Cr–Cr pairs at 4.29 Å and none of the Cr–V pairs at 4.37 Å", "energy_meV_per_magnetic_atom": 124}]}, "structure": {"cell": {"a": 7.939, "b": 8.054, "c": 11.289}, "sites": [["In", "2a", 0, 0, 0], ["Cr", "4d", 0, 0.2338, 0.3741], ["V", "4c", 0.2156, 0, 0.6028], ["Te", "4c", 0.2438, 0, 0.3655], ["Te", "4c", 0.2752, 0, 0.8529], ["Te", "4d", 0, 0.254, 0.6165], ["Te", "4d", 0, 0.2867, 0.1314]], "relaxed_in": "r²SCAN+rVV10", "starting_structure": "a calculated one, made by putting other elements into a structure from the Materials Project or the Crystallography Open Database and relaxing it with the learned potential PET-OMat"}, "ground_state": {"method": "r²SCAN+rVV10", "program": "dft", "energy_above_hull_meV_per_atom": 39}, "notes_on_the_results": {"notes": ["By their coarse meshes of k-points, the list's energies can be several meV off.", "This is the lowest state found from 11 collinear starts. The list's distances and energies, per Cr or V atom, are from rougher runs with fewer k-points, on the structure relaxed from parallel spins. With the two compared states relaxed and with the full k-points, the best other state lies 12.7 meV per Cr or V atom higher. The list leaves out further states, from +23 up.", "The ground state's bands, in r²SCAN+rVV10, touch or overlap only slightly, and that functional can close a real gap.", "Spin–orbit coupling takes the ground state's density of states at the Fermi level from 0.18 to 0.23 per eV per atom."]}}